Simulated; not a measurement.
{"formula": "Y3GaS6", "space_group": "Cmc2_1", "property": "doping limits", "method": {"name": "r²SCAN supercells of the charged native defects, at one k-point, corrected for their size, and set against HSE06's band edges", "program": "VASP 6.6.1, with our DFT code for the band edges and the permittivity, and pydefect 0.10.1 for the correction", "known_error": "Where two crystals' limits differed by 0.75 eV or more, the one with the lower value had reached the higher measured carrier density in 26 of 26 p-type pairs, mostly against three oxides, and 36 of 47 n-type ones, and in wide gaps the limits can be too hopeful by 0.7 eV or more."}, "notes": ["The limits are from vacancies of Y, Ga and S; interstitial Y, Ga and S; the antisites S on Y, S on Ga, Y on S, Ga on S and Ga on Y. Of the sites of S, only three were calculated. Net charges are in brackets, with any spin. With its electrons paired, each is taken at its usual charges, or, if it has none, at growing charges of both signs, up to one that is too great for it, and beyond 4 only as far as its ions' full charges lead. Unpaired electrons are tried where one of those states has a level for them. A listed state needn't be the defect's stable one anywhere in the gap, and at a high charge may include carriers that the host traps beside it. The supercell has 60 atoms, and its images lie 10.7 Å apart. There, at one mean-value k-point, away from Γ, VASP relaxed 135 defect structures with PBEsol, and then, with r²SCAN, each defect's best at each charge that it held. A relaxation stops, often at its first step in the second functional, once it is predicted to gain under 4 meV more in the first or 8 meV in the second, and that gain is counted. One that runs out of steps may have up to 50 meV left. The size correction (after Kumagai and Oba) uses a static permittivity of 12.3 to 13.3 by axis.", "A limit is the Fermi level at which the first of these native defects costs nothing, and says nothing of whether a dopant dissolves or is shallow.", "The remaining notes are on the crystal's structure and ground state.", "The gap in r²SCAN is typically 20 to 30% too narrow, by our tests."], "structure": {"cell": {"a": 10.694, "b": 13.287, "c": 6.451}, "sites": [["Y", "4a", 0, 0.0984, 0], ["Y", "8b", 0.185, 0.4002, 0.0875], ["Ga", "4a", 0, 0.2996, 0.6251], ["S", "4a", 0, 0.2832, 0.2758], ["S", "4a", 0, 0.459, 0.7691], ["S", "8b", 0.1626, 0.03, 0.2928], ["S", "8b", 0.1647, 0.2331, 0.8025]], "relaxed_in": "r²SCAN", "starting_structure": "a calculated one from the Materials Project"}, "values": {"host_band_gap_eV": 3.1, "p_type_limit_above_valence_band_eV": 0.42, "n_type_limit_below_conduction_band_eV": 0.36, "growth_for_these_limits": "the best for each doping"}, "ground_state": {"method": "r²SCAN", "program": "our DFT code", "energy_above_hull_meV_per_atom": 0, "magnetic_order": "none"}, "notes_on_the_results": {"notes": ["Aligned by the mean electrostatic potential, HSE06's valence-band top lies 0.39 eV below r²SCAN's, and its conduction-band bottom 0.19 eV above r²SCAN's, whose gap is 2.52 eV with the supercell's settings. The chemical potentials are bounded by the crystal's competing phases, calculated in our DFT code with r²SCAN at 0 K. Any lower form of its own formula is ignored.", "p-type limit: 0.42 eV, counted from the valence-band top into the gap. With the Fermi level there, the S vacancy (2+) costs nothing. This is in the growth that favours p-type doping most, with chemical potentials, counted from the elements at 0 K, of −6.02 eV for Y, −2.11 eV for Ga and 0.00 eV for S, in equilibrium with elemental S and solid Y₂S₃ (structure by analogy).", "In that growth, with the Fermi level at the valence-band top, the formation energies, in the order in which the donors would pin it, are −0.84 eV for the S vacancy (2+), −0.56 eV for interstitial Ga (3+), −0.29 eV for S on Y (3+), 0.22 eV for Ga on S (5+), 0.15 eV for interstitial Y (3+), 0.33 eV for S on Y (4+, spin 1/2), 0.29 eV for S on Y (2+, spin 1/2), 0.74 eV for S on Ga (3+), 1.52 eV for Y on S (5+), 1.07 eV for Ga on S (3+), 0.76 eV for S on Ga (2+, spin 1/2), 0.93 eV for interstitial Ga (2+, spin 1/2), 1.96 eV for Y on S (3+), 2.70 eV for Y on S (4+, spin 1/2), 0.81 eV for S on Y (+), 1.88 eV for interstitial Y (2+, spin 1/2), 1.21 eV for S on Ga (+), 2.71 eV for Ga on S (2+, spin 1/2), 1.60 eV for the S vacancy (+, spin 1/2), 1.72 eV for interstitial Ga (+), 4.54 eV for Y on S (2+, spin 1/2), 4.41 eV for Ga on S (+) and 7.11 eV for Y on S (+). Where a defect costs more at a greater charge, by these energies it never takes that charge with the Fermi level in the gap. For Ga on S (6+) there is only a rough estimate from PBEsol, by which it would pin the Fermi level later. Around the S vacancy (2+), its 4 nearest Y (at first 2.67 to 2.78 Å away) move about 0.3 Å outwards.", "n-type limit: 0.36 eV, counted from the conduction-band bottom into the gap. With the Fermi level there, the Y vacancy (3−) costs nothing. This is in the growth that favours n-type doping most, with chemical potentials, counted from the elements at 0 K, of −4.36 eV for Y, −0.45 eV for Ga and −1.10 eV for S, in equilibrium with solid Y₂S₃ (structure by analogy) and solid GaS from the Materials Project. The limit depends on how stable solid Y₂S₃ really is, for which only a predicted structure was used.", "In that growth, with the Fermi level at the conduction-band bottom, the formation energies, in the order in which the acceptors would pin it, are −1.09 eV for the Y vacancy (3−), −1.02 eV for the Ga vacancy (3−), −0.31 eV for Ga on Y (2−), 0.60 eV for the Y vacancy (2−, spin 1/2), 0.91 eV for S on Y (3−), 0.67 eV for interstitial S (2−), 0.75 eV for the Ga vacancy (2−, spin 1/2), 0.43 eV for Ga on Y (−, spin 1/2), 2.77 eV for Ga on S (3−), 2.61 eV for S on Y (2−, spin 1/2), 2.77 eV for Ga on S (2−, spin 1/2), 5.74 eV for Y on S (4−, spin 1/2), 5.86 eV for Y on S (3−), 2.07 eV for interstitial S (−, spin 1/2), 2.65 eV for S on Y (−), 5.63 eV for Y on S (2−, spin 1/2), 3.27 eV for Ga on S (−) and 6.56 eV for Y on S (−). Where a defect costs more at a greater charge, by these energies it never takes that charge with the Fermi level in the gap. For S on Y (5−) and a lower form of Y on S (−) there is only a rough estimate from PBEsol, by which each would pin the Fermi level later. Around the Y vacancy (3−), its 7 nearest S (at first 2.67 to 2.96 Å away) move by up to 0.2 Å outwards.", "HSE06 often falls short in a gap this wide. DD-RSH-CAM, a hybrid whose exact exchange follows the crystal's screening in r²SCAN, puts the band edges 3.5 eV apart, by our DFT code and without spin–orbit coupling. With its edges in place of HSE06's, the same defects would give a p-type limit of 0.62 eV and an n-type limit of 0.61 eV. In our tests on four oxides and nitrides, published n-type limits lay within about 0.2 eV of DD-RSH-CAM's, and three p-type ones between the two hybrids'.", "The S vacancy (2−) and the S vacancy (−) are left out, since each doesn't hold that charge here, and gives electrons to the conduction band or to distant atoms. Whether a defect holds a charge was tested only in PBEsol or r²SCAN, so a state that is left out might be held with the Fermi level between r²SCAN's band edge and HSE06's. A hole or an electron in a wide orbital that is made of a band's own states is taken to move with that band's edge from r²SCAN to HSE06. The formation energies above include that change, which is 0.39 eV for S on Y (4+, spin 1/2) and 0.19 eV for Y on S (2+, spin 1/2)."]}, "run_times": {"this_property": ["Our DFT code, r²SCAN single point (20 atoms, 24 k-points): 18 s on 4 vCPUs (AMD EPYC).", "Our DFT code, HSE06 single point with band energies (20 atoms, 36 k-points, bands at 3 k-points): 2.4 min on 32 vCPUs (AMD EPYC).", "Our DFT code, r²SCAN single point with band energies (20 atoms, 54 k-points, bands at 4 k-points): 39 s on 4 vCPUs (AMD EPYC).", "Our DFT code, r²SCAN DFPT Γ-point phonons, permittivity and Born charges with their ground state (20 atoms, 48 k-points, further k-points of its own for the field's response): 91 s on 16 vCPUs (AMD EPYC).", "pydefect, finite-size charge corrections, 179 runs: 1 to 3 s each on 4 vCPUs, summing to 6.4 min.", "Our DFT code, r²SCAN DFPT permittivity and Born charges with their ground state (20 atoms, 48 k-points, further k-points of its own for the field's response): 32 s on 16 vCPUs (AMD EPYC).", "Our DFT code, RPA@r²SCAN dielectric matrix at one q-point with its ground state (20 atoms, 2 k-points, 1,912 empty bands, 150 eV screening cutoff): 84 s on 16 vCPUs (AMD EPYC).", "Our DFT code, DD-RSH-CAM single point (20 atoms, 36 k-points): 1.8 min on 32 vCPUs (AMD EPYC).", "Our DFT code, DD-RSH-CAM's screened stand-in single point with band energies (20 atoms, 36 k-points, bands at 3 k-points): 2.5 min on 32 vCPUs (AMD EPYC).", "Its runs, timed or not, include those on the perfect crystal, and any on an element, but not those behind its hull of competing phases."]}}